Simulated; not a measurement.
{"step": "BH2* → BH* + H*", "face": "Mo(111)", "about": "Part of a network of reactions for the thermal atomic layer deposition of Mo on itself. The slab was cut from the crystal at rev-vdW-DF2's lattice (a = 3.149 Å), and is 9.7 Å thick, with its lowest 50% of atoms held. In rev-vdW-DF2 its surface energy is 8% above that of the lowest face that was tried, (110). In rev-vdW-DF2's tests of this slab with Cl, CO and an adatom, a finer k-mesh than the energies' moved an energy of adsorption by up to 0.03 eV (1.5%), a wider cell (where the site was the same) by 0.010 eV (0.6%), and more held layers by 0.06 eV (3.7%), where the percentages are of those energies' mean size.", "method": "Plane-wave PAW DFT in our DFT code. rev-vdW-DF2 made the structures and vibrations, from starts that learned potentials proposed, and r²SCAN+rVV10, optB88-vdW and RPBE are single points on those structures. optB88-vdW is close kin to rev-vdW-DF2, so their agreement shows little, and RPBE has no dispersion, so it binds large fragments too weakly. A star marks what is adsorbed. Each fragment is alone in its cell on a clean face, where a film that grows is crowded and rough. Energies are electronic, with no zero-point energy unless they say so. The slab is Mo84, with its lowest 42 atoms held, in a cell of 1.20 nm² by 25 Å, with a dipole correction. Its k-mesh is 2×2 shifted for structures and 3×3 shifted for energies, which are extrapolated from a Gaussian smearing of 0.2 eV. Each energy had a search for lower electronic states. rev-vdW-DF2's also tested for a magnet, and the other methods have spin only where it found one. Wavenumbers are with the slab held still, so by the reduced mass the stretch of a bond to one of its atoms is too low, by up to about half where that atom is much the lighter. Reactants and products are each at their lowest found, and apart, from runs that aren't among those timed here. Atoms count as bonded within 1.22 times the sum of their covalent radii plus 0.1 Å, and hollows of different stacking aren't told apart.", "search": "The learned potential PET-MAD began 18 scans and 40 guesses with the bonds half made, and refined the lowest, which it also tried at 24 other places. Another learned potential climbed from 32 copies of the lowest tops. DFT tried 3 of the lowest paths, and a lower one may exist. Moves between sites and conformers are taken to be faster than the step. One calculator jumped between all these structures, which is the likely cause of any warning on its trajectory's energy.", "known_errors": ["Against 15 barriers of small molecules on Ru, Rh, Ir and NiAl, derived from measurements (three are those of functionals that match molecular beams, one of them RPBE), the mean absolute error was 0.41 eV (46% of the mean size) in rev-vdW-DF2, 0.50 (55%) in r²SCAN+rVV10, 0.35 (39%) in optB88-vdW and 0.16 (18%) in RPBE. On average rev-vdW-DF2 put the 7 from the gas 0.56 eV (77%) too low, the 5 splittings on the surface 0.29 eV (31%) too low and the 3 recombinations 0.28 eV (22%) too high. In rev-vdW-DF2, 29 differences between them of over 0.2 eV (0.87 on average) were 58% off, and 86% had the right sign. So rev-vdW-DF2 missed our pass mark (0.2 eV and 25%, with differences under 50% off and 85% right in sign). RPBE met it. Trends between faces are barely tested. No measured case had a halogen, a precursor or a large ligand, or was on Mo or a silicide.", "A random 162 steps were searched again on PET-MAD alone, about three times as hard and from another seed. In rev-vdW-DF2 its top was over 0.1 eV lower (about 14% of a typical barrier) in 24, and that much higher in 11. Only 10 of the lower ones were converged saddles that lead to the products, and those were at most 0.5 eV lower.", "As a test of the program alone, VASP made r²SCAN+rVV10 single points on the same structures for 1099 steps of smaller fragments without spin. Its barriers differed from our DFT code's by a mean 0.004 eV (0.6% of their mean size), and by at most 0.03."], "outcome": "The top is a saddle that was converged on DFT's forces, with a negative curvature along its mode. DFT relaxations from its two sides gave the structures before and after it. Those could stop at 0.05 eV/Å, so either may be a shelf and no true minimum.", "top_above_the_reactants_eV": {"rev-vdW-DF2": 0.47, "r²SCAN+rVV10": 0.46, "optB88-vdW": 0.49, "RPBE": 0.47, "range": "0.03 eV, 6% of their mean size (0.03 eV without RPBE)"}, "reaction_energy_eV": {"rev-vdW-DF2": 0.14, "r²SCAN+rVV10": 0.1, "optB88-vdW": 0.12, "RPBE": 0.09, "range": "0.05 eV, 44% of their mean size (0.04 eV without RPBE)", "signs": "agree"}, "rates": {"about": "By transition-state theory, at kT/h over the highest in free energy of the top and the two sides, with no tunnelling, diffusion or count of equivalent paths. Where two fragments meet, a constant is per site, and is to be multiplied by both coverages. The adsorbate's atoms vibrate harmonically on a rigid slab, with imaginary modes and those under 50 cm⁻¹ raised to that, which understates the entropy of what is loosely bound.", "°C": [200, 300, 400], "forward": {"rev-vdW-DF2_zero_point_change_to_the_top_eV": -0.09, "rev-vdW-DF2_prefactor_over_the_top_at_300_°C_per_s": "8.7e+12", "log10_rate_constant_per_s": {"rev-vdW-DF2": [8.8, 9.6, 10.2], "r²SCAN+rVV10": [8.9, 9.6, 10.2], "optB88-vdW": [8.6, 9.4, 10.0], "RPBE": [8.7, 9.5, 10.1], "range": [0.3, 0.2, 0.2], "range_without_RPBE": [0.3, 0.2, 0.2]}}, "backward": {"rev-vdW-DF2_zero_point_change_to_the_top_eV": 0.02, "rev-vdW-DF2_prefactor_over_the_top_at_300_°C_per_s": "1.1e+12", "log10_rate_constant_per_s": {"rev-vdW-DF2": [8.4, 9.0, 9.5], "r²SCAN+rVV10": [8.0, 8.7, 9.1], "optB88-vdW": [7.9, 8.6, 9.1], "RPBE": [7.8, 8.5, 9.0], "range": [0.6, 0.5, 0.5], "range_without_RPBE": [0.5, 0.4, 0.4]}}}, "in_rev-vdW-DF2": {"apart": {"BH2*": "B to 4 Mo; H to 1 Mo (×2)", "BH*": "B to 5 Mo", "H*": "H to 2 Mo"}, "along_the_path": {"before": {"eV_against_the_top_on_the_structures_mesh": -0.47, "parting_B1–H3_Å": 1.28, "bonded": "B to 4 Mo; H to 1 Mo (×2)"}, "top": {"eV_against_the_top_on_the_structures_mesh": 0.0, "parting_B1–H3_Å": 1.82, "bonded": "B to 4 Mo; H to 1 Mo; H to 2 Mo"}, "after": {"eV_against_the_top_on_the_structures_mesh": -0.33, "parting_B1–H3_Å": 3.41, "bonded": "B to 6 Mo; H to 2 Mo"}}, "at_the_top": {"bonds_to_the_slab_Å": {"B1–Mo(s)": [2.18, 2.31, 2.41, 2.46], "H2–Mo(s)": [2.12], "H3–Mo(s)": [1.91, 1.94]}, "own_bonds_Å": {"B1–H2": 1.25}, "bader_charge_e": -0.96, "bader_charges_e": {"B1": -0.02, "H2": -0.58, "H3": -0.36}, "work_function_eV": {"clean": 4.27, "with_it": 4.3}, "d_band_centre_of_the_bonded_atoms_when_clean_eV": -0.17, "largest_move_of_a_slab_atom_Å": 0.14, "wavenumbers_cm-1": "560i 244 322 507 613 750 965 1295 2152", "structure_Å": "B1 0.00 0.00 0.54; H2 -0.57 0.52 1.53; H3 1.62 0.66 1.04; Mo(s) -0.28 -0.44 -1.58; Mo(s) 1.46 1.57 -0.67; Mo(s) -1.16 1.95 0.08; Mo(s) 2.20 -0.86 0.05"}}, "run_times": ["a search for a fragment's poses with the learned potential PET-MAD (87 atoms): 96 s on 16 vCPUs (AMD EPYC).", "a search for a step's saddles with the learned potential PET-MAD (87 atoms): 647 s on 16 vCPUs (Intel Xeon).", "rev-vdW-DF2 search for a saddle and its ends in our DFT code, with the learned potential PET-MAD choosing the steps (87 atoms): 5,440 s on 16 vCPUs (Intel Xeon).", "rev-vdW-DF2 relaxation of a slab in our DFT code (84 atoms): 71 s on 16 vCPUs (Intel Xeon).", "rev-vdW-DF2 single point on a slab in our DFT code, with a search for lower electronic states, 3 runs (84 to 87 atoms): 55 to 929 s each on 16 vCPUs (AMD EPYC, Intel Xeon).", "r²SCAN+rVV10 single point on a slab in our DFT code, with a search for lower electronic states, 2 runs (84 to 87 atoms): 183 to 278 s each on 16 vCPUs (AMD EPYC).", "optB88-vdW single point on a slab in our DFT code, with a search for lower electronic states, 2 runs (84 to 87 atoms): 81 to 178 s each on 16 vCPUs (Intel Xeon).", "RPBE single point on a slab in our DFT code, with a search for lower electronic states, 2 runs (84 to 87 atoms): 72 to 168 s each on 16 vCPUs (AMD EPYC, Intel Xeon).", "searches for saddles and their ends with a learned potential, and not DFT (87 atoms): 22 s on one shared H100.", "rev-vdW-DF2 force constants of an adsorbate by finite differences in our DFT code (87 atoms): 410 s on 16 vCPUs (AMD EPYC)."]}